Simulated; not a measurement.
{"formula": "ZnAl2Se3S", "space_group": "P1", "property": "orbital make-up of the electronic states", "method": {"name": "r²SCAN, with Löwdin's projections of the states", "program": "our DFT code", "known_error": "In our tests on 61 crystals, our DFT code and VASP agreed within 0.05 eV on a centre and 1 point on a share nine times in ten, but another choice of orbitals often changes a share by 10 to 60% of itself, and typically moves a centre by 0.1 eV, or by 0.3 for an early metal's d and 0.7 for a metal's p."}, "notes": ["Our DFT code projects the states on free atoms' orbitals, made orthogonal by Löwdin's method, and our own script averages over energy, so counts and shares are approximate.", "A shell's centre is the mean energy of the middle 80% of its filled states, over all its element's atoms, and its marks are the means around their 10% and 90% points. Its count includes its share of the bonds, so a formally empty shell has one too.", "In our tests against measurement (in arXiv:1505.05245 and arXiv:2007.11150), r²SCAN put the d states of Zn and Cd 1.6 to 3.2 eV too high.", "Energies are from the valence-band top, and states are counted down to −17 eV. A shell may have gaps between its marks, so its centre is a mean and needn't be a level. Weight in a distant band can pull a mark far out, and the centre too.", "The shares of the highest filled and the lowest empty state are means over any states that are degenerate with them. Those within 0.3 eV can differ, since a flatter band nearby can outweigh that state.", "These states are calculated without spin–orbit coupling, which would split Se 4p.", "The remaining notes are on the crystal's structure and ground state.", "The gap in r²SCAN is typically 20 to 30% too narrow, by our tests."], "caution": "Some of these results are doubtful; see the notes after them.", "structure": {"cell": {"a": 5.504, "b": 5.517, "c": 6.625, "alpha": 114.62, "beta": 113.78, "gamma": 90.62}, "sites": [["Zn", "1a", 0, 0, 0], ["Al", "1a", 0.5109, 0.5101, 0.9999], ["Al", "1a", 0.7537, 0.2659, 0.5098], ["Se", "1a", 0.1349, 0.1237, 0.7368], ["Se", "1a", 0.3843, 0.8765, 0.2668], ["Se", "1a", 0.8911, 0.4033, 0.2669], ["S", "1a", 0.63, 0.6201, 0.7523]], "relaxed_in": "r²SCAN", "starting_structure": "a calculated one from the Open Quantum Materials Database"}, "values": {"filled_shells": {"Zn 3d": {"electrons_per_atom": 10.0, "centre_eV": -6.15, "lower_mark_eV": -6.3, "upper_mark_eV": -5.6}, "Al 3p": {"electrons_per_atom": 1.6, "centre_eV": null, "lower_mark_eV": null, "upper_mark_eV": -1.5}, "Se 4p": {"electrons_per_atom": 4.7, "centre_eV": -2.06, "lower_mark_eV": -4.8, "upper_mark_eV": -0.4}, "S 3p": {"electrons_per_atom": 4.9, "centre_eV": -2.58, "lower_mark_eV": -5.2, "upper_mark_eV": -0.7}}, "shares_within_0.3_eV_of_the_valence_band_top_percent": {"Se 4p": 82, "S 3p": 10, "Al 3p": 2, "Zn 3d": 1, "the rest": 4}, "shares_within_0.3_eV_of_the_conduction_band_bottom_percent": {"Al 3p": 12, "Se 4p": 11, "S 3p": 3, "the rest": 74}, "shares_of_the_highest_filled_state_percent": {"Se 4p": 91, "S 3p": 2, "Al 3p": 1, "Zn 3d": 1, "the rest": 5}, "shares_of_the_lowest_empty_state_percent": {"Se 4p": 10, "S 3p": 3, "Al 3p": 2, "the rest": 85}}, "ground_state": {"method": "r²SCAN", "program": "our DFT code", "energy_above_hull_meV_per_atom": 6, "magnetic_order": "none"}, "notes_on_the_results": {"notes": ["Part of Al 3p lies far down, among the s bands, which pull its lower mark down to −12.6 eV, and can pull its centre too, which comes out at −5.77 eV, so neither is given as a value.", "The rest of the states lies in shells that aren't named, such as most elements' outer s, or in no orbital, as between the atoms. At the conduction-band bottom it is so large that the named shells are a poor description. Most metals' empty p shells aren't projected on, so their neighbours' counts and shares take in part of that weight."]}, "run_times": {"this_property": ["Our DFT code, r²SCAN single point with density of states (7 atoms, 5×5×5 k-mesh, 11×11×11 k-mesh for the density of states): 46 s on 16 vCPUs (AMD EPYC)."]}}